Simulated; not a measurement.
{"formula": "Hf4NiP", "space_group": "P4/mcc", "property": "orbital make-up of the electronic states", "method": {"name": "r²SCAN, with Löwdin's projections of the states", "program": "our DFT code", "known_error": "In our tests on 61 crystals, our DFT code and VASP agreed within 0.05 eV on a centre and 1 point on a share nine times in ten, but another choice of orbitals often changes a share by 10 to 60% of itself, and typically moves a centre by 0.1 eV, or by 0.3 for an early metal's d and 0.7 for a metal's p."}, "notes": ["Our DFT code projects the states on free atoms' orbitals, made orthogonal by Löwdin's method, and our own script averages over energy, so counts and shares are approximate.", "A shell's centre is the mean energy of the middle 80% of its filled states, over all its element's atoms, and its marks are the means around their 10% and 90% points. Its count includes its share of the bonds, so a formally empty shell has one too.", "Energies are from the Fermi level, and states are counted down to −12 eV, or −17 for Hf 5d and P 3p. A shell may have gaps between its marks, so its centre is a mean and needn't be a level. Weight in a distant band can pull a mark far out, and the centre too.", "Densities of states are of both spins, and are converged to about 5%, except beside narrow peaks and in dips. Those at the Fermi level are averaged over about 0.1 eV, so beside a steep edge they take in its tail.", "The rest of the states lies in shells that aren't named, such as most elements' outer s, or in no orbital, as between the atoms. Most metals' empty p shells aren't projected on, so their neighbours' counts and shares take in part of that weight.", "These states are calculated without spin–orbit coupling, which would split Hf 5d."], "values": {"filled_shells": {"Hf 5d": {"electrons_per_atom": 3.1, "centre_eV": -1.92, "lower_mark_eV": -5.0, "upper_mark_eV": -0.3}, "Ni 3d": {"electrons_per_atom": 8.7, "centre_eV": -2.55, "lower_mark_eV": -3.4, "upper_mark_eV": -1.3}, "P 3p": {"electrons_per_atom": 3.6, "centre_eV": -4.6, "lower_mark_eV": -7.4, "upper_mark_eV": -2.0}}, "states_at_the_fermi_level_per_eV_per_atom": 0.74, "mean_states_per_eV_per_atom_in_ranges_from_the_fermi_level": {"−1.5 to 0 eV": 0.9, "−0.3 to 0 eV": 0.79, "0 to 0.3 eV": 0.7, "0 to 1.5 eV": 0.69}, "shares_at_the_fermi_level_percent": {"Hf 5d": 78, "Ni 3d": 6, "P 3p": 2, "the rest": 13}, "states_at_the_fermi_level_per_eV_per_atom_of_its_element": {"Hf 5d": 0.88, "Ni 3d": 0.28, "P 3p": 0.096}}, "structure": {"cell": {"a": 6.378, "c": 5.25}, "sites": [["Hf", "8m", 0.1575, 0.3366, 0], ["Ni", "2a", 0, 0, 0.25], ["P", "2c", 0.5, 0.5, 0.25]], "relaxed_in": "r²SCAN", "starting_structure": "a calculated one from the Materials Project"}, "ground_state": {"method": "r²SCAN", "program": "our DFT code", "energy_above_hull_meV_per_atom": 64, "magnetic_order": "none"}, "notes_on_the_results": {"notes": ["Within 1.5 eV of the Fermi level the density of states, per eV and atom and averaged over about 0.1 eV, is highest (1.11) at −0.55 eV. It stays above half of that from −1.43 to +1.33 eV. Within 1.5 eV of the Fermi level it is lowest (0.43) at +1.45 eV."]}, "run_times": {"this_property": ["Our DFT code, r²SCAN single point with density of states (12 atoms, 252 k-points, 1,573-point k-mesh for the density of states): 19 s on 16 vCPUs (AMD EPYC)."]}}